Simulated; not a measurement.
{"material": "amorphous SiO₂/largely crystalline HfO₂ with an oxide layer of Po, at 10.9×10¹⁴ cations/cm²", "family": "thinner and thicker dipole layers between amorphous silica and largely crystalline hafnia", "design": {"dopant": "Po", "codopant": null, "share": 50, "cations": 12}, "added_cations_1e14_per_cm2": {"Po": 10.88}, "method": "Learned potentials made this structure. NEP89 quenched the two films, and PET-MAD relaxed them, and then, with every mass set to 25 u, melted the middle of the stack at 5000 K, held it at 3200 K for 4.5 ps, cooled it to 1400 K in 9 ps and then to 100 K, and relaxed it. r²SCAN at 500 eV (PAW, Γ point, dipole correction) then relaxed it for up to 12 steps, towards 0.12 eV/Å. Atoms tagged 0 stayed where the potentials put them, and those tagged 2 moved as one body. The undoped stacks' and crystalline oxides' values were calculated beforehand in the DFT code, with the same PAW files. A threshold shift is the vacuum step of a blank, which is the same stack with a layer of HfO₂, less this stack's. The blank's layer has as many cations as this one. What HSE06 adds to the blank is taken from a blank with eight. No cell was tested for whether bonds still join the silica to the hafnia.", "check_against_measurements": "At this dose the method failed its check. With La, Al and Y, mean shifts from the blank were 0.37 V off, where predicting no shift gives 0.29, though the three came out in the measured order. From the stack with no layer, which wasn't the check's zero, they were 0.20 V off. The measured values were interpolated or scaled from other doses, and the other elements and quantities are unchecked at this one. No measured shift was compared for Po.", "limits": "There is no silicon channel, gate metal or fixed charge, and the layer was put at the interface by hand. The potentials have no explicit long-range electrostatics. PET-MAD's energies favour large dipoles more than r²SCAN's do, so it probably exaggerates differences between layers. The slab's free faces can set its gap. The melt's height is fixed by an assumed volume for each oxide, which the added thickness mostly repeats.", "note": "This is one small glass. Its step scatters from glass to glass by 0.6 to 1.2 V, depending on the layer, so only the mean of many is a prediction. A state's shares are as the DFT code divides it among the atoms, and another division would give other shares.", "zero_of_the_shifts": "The blank only adds HfO₂ to HfO₂, which should shift nothing, yet its vacuum step lies 0.41 ± 0.05 V from that of the stack with no layer, for an unknown cause. So the zero of these shifts is unsure by about that much, and those from the blank were mostly more negative than the measured ones.", "threshold_shift_of_all_cells_V": {"mean": -0.994, "standard_error": 0.062, "cells": 125, "mean_from_the_stack_with_no_layer": -0.578}, "r2SCAN": {"vacuum_step_hafnia_less_silica_eV": -0.666, "slab_gap_eV": 2.789, "highest_filled_state_shares": {"O": 0.95, "Si": 0.0, "Hf": 0.05, "Po": 0.0}, "lowest_empty_state_shares": {"O": 0.47, "Si": 0.01, "Hf": 0.05, "Po": 0.47}, "threshold_shift_V": -1.143, "largest_force_left_eV_per_angstrom": 0.384, "dopants": {"Po": {"effective_coordination_number": 3.92, "oxygen_bond_angstrom": 2.096, "share_of_its_oxygens_on_Si": 0.55, "share_of_its_oxygens_on_Hf": 0.36}}, "Si_O_Si_bridges": 36, "oxygens_on_one_Si": 25, "O_O_bonds": 0}, "structure_from_the_learned_potentials": {"cell_angstrom": [10.5, 10.5, 31.0], "elements": "O Si Si Si O O O Si O O O Si Si O Si O Si Si Si O Si O O Si O O O Si Si O O O O O Si O O Si O O Si O O O O Si O O Si O O O O Si O Si O O O Si Si O O Si O O O O O O O O Hf O O Hf O O O O Hf O O Hf Hf O Hf O O O Hf O Hf O O O O O Hf O Hf O O O Hf O O Hf O O Hf Hf O O Hf O O O O Hf Hf O O O O Hf O Hf O O Hf O O O Hf O O O Hf O Hf O O Hf Po O O O O Po O O O Po O Po O O Po O O O O O Po Po O Po O O O O Po Po O Po O O O Po", "tags": "111000111110010001101110010110011100010110000011001010110000011100100001212122111212211222111112212121112212111121222211221111222212112222221121111111111111111111111111111111111111", "positions_angstrom": [[1.745, 5.48, 11.306], [6.466, 4.103, 17.667], [6.605, 7.111, 9.197], [1.159, 3.825, 6.017], [6.919, 7.622, 6.033], [6.469, 1.469, 6.254], [10.404, 4.164, 9.984], [0.295, 4.722, 11.466], [8.924, 7.343, 18.08], [7.261, 10.244, 10.934], [4.563, 6.848, 14.614], [8.874, 3.632, 6.343], [10.361, 4.846, 8.518], [4.206, 4.97, 12.339], [3.841, 4.795, 5.821], [1.033, 4.197, 7.604], [7.846, 0.888, 6.932], [8.151, 0.824, 10.07], [3.268, 9.584, 10.201], [4.77, 3.497, 5.422], [2.819, 3.105, 15.709], [9.779, 0.622, 10.243], [1.201, 7.764, 13.205], [8.081, 8.376, 6.917], [1.217, 0.791, 8.254], [8.886, 6.742, 20.527], [1.856, 8.238, 7.435], [5.955, 9.346, 11.323], [0.539, 10.454, 9.455], [8.982, 2.022, 6.636], [10.392, 9.069, 8.886], [7.055, 6.333, 14.147], [5.888, 8.012, 10.388], [10.22, 8.54, 15.335], [2.26, 1.358, 7.151], [3.602, 4.779, 7.42], [3.718, 9.927, 8.644], [7.174, 2.813, 12.069], [2.317, 4.683, 5.229], [7.839, 2.283, 10.68], [4.229, 3.606, 11.442], [7.567, 8.204, 8.476], [1.594, 2.268, 6.002], [10.159, 4.002, 5.391], [4.715, 6.122, 5.499], [6.066, 3.047, 6.305], [4.582, 9.626, 15.457], [4.519, 10.103, 11.109], [0.318, 7.854, 7.91], [0.245, 6.421, 8.684], [1.807, 10.308, 10.508], [8.157, 9.908, 6.376], [0.313, 3.564, 12.596], [4.162, 3.597, 8.362], [2.718, 0.095, 13.705], [10.325, 7.512, 14.071], [7.372, 3.883, 5.781], [3.384, 2.216, 7.964], [7.768, 0.681, 8.517], [3.17, 9.232, 7.268], [5.41, 7.195, 6.509], [4.219, 4.047, 9.886], [7.39, 5.92, 9.912], [3.225, 10.487, 15.234], [5.585, 6.609, 8.024], [2.811, 0.039, 6.375], [2.944, 8.005, 10.493], [9.612, 7.793, 6.789], [8.996, 4.578, 7.665], [4.389, 8.449, 6.577], [5.712, 3.369, 7.877], [1.167, 3.546, 15.929], [4.258, 0.02, 25.343], [4.639, 8.847, 22.418], [5.73, 0.021, 23.958], [5.469, 10.444, 21.693], [2.965, 8.778, 25.715], [8.25, 7.02, 23.763], [9.493, 3.854, 20.406], [9.943, 8.564, 22.194], [2.106, 9.768, 20.423], [8.253, 3.52, 23.765], [8.453, 9.93, 19.858], [4.258, 3.521, 25.345], [6.842, 5.274, 24.249], [7.196, 9.125, 21.934], [3.9, 2.047, 19.114], [5.725, 7.022, 23.955], [0.159, 1.77, 25.766], [0.158, 8.772, 25.768], [7.956, 3.082, 21.563], [0.633, 5.841, 19.348], [0.332, 2.199, 20.575], [9.436, 1.782, 21.986], [4.355, 5.364, 22.123], [3.004, 0.022, 23.757], [5.406, 8.77, 25.771], [5.759, 6.972, 20.485], [9.51, 3.52, 25.346], [7.358, 2.844, 17.188], [1.591, 5.275, 24.244], [1.728, 2.274, 22.028], [1.912, 3.45, 19.789], [0.779, 8.386, 19.586], [1.595, 1.773, 24.242], [0.474, 7.024, 23.953], [6.924, 4.75, 21.831], [6.845, 1.771, 24.251], [5.106, 3.769, 18.501], [2.109, 9.863, 16.293], [7.392, 8.142, 19.868], [0.337, 7.127, 21.21], [5.73, 3.522, 23.958], [3.724, 4.458, 15.798], [1.594, 8.773, 24.241], [0.479, 0.022, 23.952], [0.156, 5.272, 25.768], [5.403, 5.272, 25.771], [7.298, 2.176, 19.852], [2.868, 3.973, 21.672], [9.508, 7.022, 25.345], [8.256, 0.015, 23.765], [3.784, 0.546, 20.666], [0.409, 0.212, 20.852], [2.137, 0.711, 18.817], [9.05, 10.202, 21.803], [3.002, 3.523, 23.761], [9.512, 0.019, 25.344], [8.216, 5.274, 25.719], [8.219, 1.773, 25.72], [3.862, 7.288, 21.632], [2.962, 5.277, 25.715], [6.472, 8.274, 17.9], [3.437, 5.517, 19.924], [6.843, 8.771, 24.248], [2.998, 7.031, 23.759], [0.477, 3.524, 23.953], [2.966, 1.774, 25.714], [4.255, 7.023, 25.344], [5.406, 1.771, 25.771], [5.532, 4.951, 20.402], [6.689, 1.569, 22.207], [8.216, 8.771, 25.721], [9.176, 5.356, 19.006], [5.38, 4.959, 14.562], [7.61, 4.313, 12.486], [5.188, 0.915, 18.13], [1.492, 5.485, 22.048], [2.787, 2.98, 17.528], [8.822, 0.26, 13.955], [7.453, 10.192, 15.236], [6.288, 5.121, 16.432], [5.556, 2.776, 11.88], [9.847, 4.109, 15.23], [1.987, 8.347, 21.907], [1.728, 1.803, 12.809], [10.105, 9.966, 17.584], [9.002, 7.947, 13.23], [2.831, 6.88, 12.269], [9.786, 5.903, 11.888], [3.365, 1.523, 15.8], [7.619, 1.848, 13.3], [2.704, 3.066, 14.007], [3.488, 8.345, 19.769], [7.833, 6.376, 12.067], [0.906, 0.982, 17.129], [5.887, 9.662, 19.879], [4.743, 9.298, 18.211], [7.154, 5.004, 18.9], [10.481, 6.008, 14.734], [9.625, 4.715, 17.147], [9.944, 1.514, 15.1], [7.907, 1.087, 18.319], [2.27, 4.961, 18.348], [6.102, 8.86, 12.865], [6.189, 8.293, 14.866], [2.981, 2.536, 11.412], [4.479, 3.101, 20.789], [9.893, 1.823, 18.604], [0.191, 8.041, 17.426]]}, "structure_after_r2SCAN": {"cell_angstrom": [10.5, 10.5, 31.0], "elements": "O Si Si Si O O O Si O O O Si Si O Si O Si Si Si O Si O O Si O O O Si Si O O O O O Si O O Si O O Si O O O O Si O O Si O O O O Si O Si O O O Si Si O O Si O O O O O O O O Hf O O Hf O O O O Hf O O Hf Hf O Hf O O O Hf O Hf O O O O O Hf O Hf O O O Hf O O Hf O O Hf Hf O O Hf O O O O Hf Hf O O O O Hf O Hf O O Hf O O O Hf O O O Hf O Hf O O Hf Po O O O O Po O O O Po O Po O O Po O O O O O Po Po O Po O O O O Po Po O Po O O O Po", "tags": "111000111110010001101110010110011100010110000011001010110000011100100001212122111212211222111112212121112212111121222211221111222212112222221121111111111111111111111111111111111111", "positions_angstrom": [[1.658, 5.424, 11.31], [6.201, 4.264, 17.511], [6.61, 7.106, 9.19], [1.159, 3.825, 6.017], [6.919, 7.622, 6.033], [6.469, 1.469, 6.254], [10.36, 4.122, 9.954], [0.204, 4.68, 11.442], [8.608, 7.46, 17.865], [7.259, 10.211, 10.917], [4.331, 6.856, 14.391], [8.874, 3.632, 6.343], [10.361, 4.846, 8.518], [4.135, 4.982, 12.28], [3.841, 4.795, 5.821], [1.033, 4.197, 7.604], [7.846, 0.888, 6.932], [8.134, 0.817, 10.075], [3.255, 9.568, 10.19], [4.77, 3.497, 5.422], [2.598, 3.16, 15.549], [9.771, 0.633, 10.241], [1.077, 7.697, 13.153], [8.081, 8.376, 6.917], [1.217, 0.791, 8.254], [8.558, 6.919, 20.346], [1.856, 8.238, 7.435], [5.943, 9.336, 11.329], [0.528, 10.456, 9.449], [8.982, 2.022, 6.636], [10.392, 9.069, 8.886], [6.891, 6.387, 14.113], [5.913, 7.968, 10.429], [9.979, 8.692, 15.095], [2.26, 1.358, 7.151], [3.602, 4.779, 7.42], [3.718, 9.927, 8.644], [7.093, 2.728, 12.127], [2.317, 4.683, 5.229], [7.787, 2.253, 10.725], [4.172, 3.602, 11.408], [7.567, 8.204, 8.476], [1.594, 2.268, 6.002], [10.159, 4.002, 5.391], [4.715, 6.122, 5.499], [6.066, 3.047, 6.305], [4.324, 9.641, 15.368], [4.51, 10.085, 11.09], [0.318, 7.854, 7.91], [0.245, 6.421, 8.684], [1.795, 10.299, 10.502], [8.157, 9.908, 6.376], [0.189, 3.512, 12.552], [4.162, 3.597, 8.362], [2.52, 0.087, 13.57], [10.137, 7.566, 13.923], [7.372, 3.883, 5.781], [3.384, 2.216, 7.964], [7.768, 0.681, 8.517], [3.17, 9.232, 7.268], [5.41, 7.195, 6.509], [4.228, 4.08, 9.87], [7.408, 5.92, 9.892], [2.962, 10.496, 15.118], [5.585, 6.609, 8.024], [2.811, 0.039, 6.375], [2.938, 7.996, 10.489], [9.612, 7.793, 6.789], [8.996, 4.578, 7.665], [4.389, 8.449, 6.577], [5.712, 3.369, 7.877], [0.936, 3.566, 15.599], [3.907, 0.18, 25.156], [4.294, 8.998, 22.239], [5.379, 0.181, 23.771], [5.133, 10.6, 21.541], [2.614, 8.937, 25.528], [7.899, 7.179, 23.577], [9.192, 4.044, 20.275], [9.607, 8.758, 22.017], [1.794, 9.966, 20.295], [7.902, 3.68, 23.578], [8.096, 10.124, 19.643], [3.907, 3.68, 25.159], [6.491, 5.433, 24.062], [6.868, 9.287, 21.729], [3.611, 2.187, 18.922], [5.374, 7.181, 23.769], [-0.192, 1.93, 25.579], [-0.193, 8.932, 25.581], [7.627, 3.259, 21.419], [0.337, 6.042, 19.17], [-0.012, 2.368, 20.411], [9.105, 1.939, 21.817], [4.007, 5.518, 21.905], [2.654, 0.181, 23.57], [5.055, 8.929, 25.584], [5.404, 7.137, 20.293], [9.159, 3.68, 25.159], [7.123, 3.061, 16.958], [1.24, 5.435, 24.057], [1.399, 2.402, 21.84], [1.579, 3.573, 19.598], [0.429, 8.562, 19.403], [1.244, 1.932, 24.056], [0.123, 7.184, 23.766], [6.577, 4.914, 21.629], [6.494, 1.93, 24.064], [4.843, 3.871, 18.311], [1.815, 9.902, 16.146], [7.019, 8.296, 19.712], [-0.005, 7.303, 21.079], [5.379, 3.681, 23.772], [3.513, 4.509, 15.629], [1.243, 8.933, 24.054], [0.128, 0.182, 23.765], [-0.194, 5.432, 25.581], [5.052, 5.432, 25.585], [7.063, 2.386, 19.641], [2.541, 4.108, 21.512], [9.157, 7.181, 25.158], [7.905, 0.174, 23.578], [3.475, 0.719, 20.509], [0.057, 0.381, 20.609], [1.92, 0.765, 18.603], [8.699, 10.382, 21.622], [2.652, 3.683, 23.574], [9.162, 0.178, 25.158], [7.865, 5.433, 25.532], [7.868, 1.933, 25.533], [3.503, 7.445, 21.477], [2.612, 5.437, 25.528], [6.122, 8.445, 17.736], [3.143, 5.672, 19.623], [6.492, 8.931, 24.062], [2.647, 7.19, 23.572], [0.126, 3.683, 23.766], [2.615, 1.934, 25.527], [3.904, 7.183, 25.157], [5.056, 1.93, 25.584], [5.196, 5.112, 20.201], [6.363, 1.731, 22.0], [7.865, 8.93, 25.535], [8.881, 5.512, 18.877], [5.208, 5.001, 14.478], [7.556, 4.213, 12.612], [4.903, 1.049, 17.962], [1.181, 5.649, 21.837], [2.485, 3.098, 17.35], [8.673, 0.093, 13.97], [7.3, 10.054, 15.263], [5.97, 5.368, 16.352], [5.476, 2.768, 11.895], [9.596, 4.22, 15.158], [1.632, 8.512, 21.737], [1.644, 1.83, 12.638], [9.791, 10.108, 17.397], [8.861, 7.933, 12.981], [2.72, 6.854, 12.239], [9.673, 5.832, 11.864], [3.051, 1.542, 15.689], [7.451, 1.685, 13.308], [2.643, 3.059, 13.84], [3.129, 8.524, 19.603], [7.728, 6.281, 12.04], [0.648, 1.079, 16.95], [5.54, 9.823, 19.729], [4.391, 9.465, 18.082], [6.868, 5.168, 18.743], [10.156, 6.106, 14.71], [9.546, 4.789, 17.069], [9.704, 1.438, 15.079], [7.655, 1.246, 18.159], [1.896, 5.062, 18.182], [6.056, 8.912, 12.886], [5.97, 8.3, 14.886], [2.929, 2.529, 11.3], [4.138, 3.268, 20.598], [9.64, 1.978, 18.405], [-0.115, 8.202, 17.367]]}, "run_times": ["melt and quench of 2 cells with the learned potential PET-MAD, 64 runs (180 atoms): 2,282 to 5,614 s each on 4 vCPUs (AMD EPYC, Intel Xeon).", "r²SCAN relaxation, 125 runs (180 atoms): 620 to 2,383 s each on 16 vCPUs (AMD EPYC, Intel Xeon).", "HSE06 single point, 4 runs (180 atoms): 995 to 1,113 s each on 16 vCPUs (AMD EPYC)."]}